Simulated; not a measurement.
{"formula": "SrCuScSe2S", "space_group": "Cmcm", "property": "point defect", "of": {"defect": "N on Se's site"}, "method": {"name": "HSE06 supercell at one k-point, with the atoms held where r²SCAN left them after a search in PBEsol, and corrected for its size", "program": "VASP 6.6.1, with our DFT code for the band gap and the permittivities, and pydefect 0.10.1 for the correction", "known_error": "Only two deep acceptors' levels were checked, which were 0.06 and 0.13 eV deeper than measured; it binds localised holes less deeply than our study in r²SCAN, by up to 2 eV in the widest gaps."}, "notes": ["Charges from +1 to −1 were calculated, in a supercell of 60 atoms whose images lie 9.9 Å apart. There, at one mean-value k-point, away from Γ, VASP relaxed eight defect structures with PBEsol, and then, with r²SCAN, the best at each charge that the defect held. A relaxation stops, often at its first step in the second functional, once it is predicted to gain under 4 meV more in the first or 8 meV in the second, and that gain is counted. One that runs out of steps may have up to 50 meV left. The size correction (after Kumagai and Oba) uses a static permittivity of 14 to 21 by axis.", "Only the nearest neighbours are listed, so longer bonds may be left out.", "The remaining notes are on the crystal's structure and ground state.", "r²SCAN puts Cu's and Ag's filled d levels too high, so such a compound's gap is typically 0.6 to 1.1 eV too narrow, and can close."], "structure": {"cell": {"a": 3.935, "b": 13.292, "c": 9.914}, "sites": [["Sr", "4c", 0, 0.2606, 0.25], ["Cu", "4c", 0, 0.5253, 0.25], ["Sc", "4a", 0, 0, 0], ["Se", "8f", 0, 0.3635, 0.5564], ["S", "4c", 0, 0.9319, 0.25]], "relaxed_in": "r²SCAN", "starting_structure": "a calculated one from the Open Quantum Materials Database"}, "values": {"host_band_gap_eV": 1.62, "stable_charges": [0, -1], "further_charges_may_be_stable": true, "transition_levels": [{"charges": "0/-1", "above_valence_band_eV": 0.09, "below_conduction_band_eV": 1.53}]}, "ground_state": {"method": "r²SCAN", "program": "our DFT code", "energy_above_hull_meV_per_atom": 0, "magnetic_order": "none"}, "notes_on_the_results": {"notes": ["VASP then ran HSE06 on two of the defect's structures and on the perfect cell, with the atoms held. Those are the states that were stable in r²SCAN or might become so, and the hybrid hasn't tested any other charge. The valence-band top is the perfect cell's highest level, moved by r²SCAN's step from its k-point to the true top, and the gap of 1.6 eV is HSE06's by our DFT code.", "As the Fermi level rises through the gap, the defect's charge goes from 0 to −1. (0/−1) lies 0.09 eV above the valence-band top and 1.53 eV below the conduction-band bottom. No positive state was found to be stable in the gap (but no starting structure put a second hole into the first one's distortion).", "Counting from the valence-band top, the study from r²SCAN's energies, in the same gap, has (0/−1) at 0.13 eV. That study's energy at a charge of 0 isn't plain r²SCAN's, whose self-interaction tends to spread a carrier. The trapped hole's energy is taken from its orbital, as calculated in the same structure without that carrier.", "At a charge of −1, it has 1 Cu at 1.99 Å and 2 Sc at 2.01 Å, where Se had 1 Cu at 2.42 Å, 2 Sc at 2.73 Å and 3 Sr at 3.21 to 3.33 Å (of which 3 Sr are now 3.41 to 3.58 Å away), and lies 0.5 Å off the site. At a charge of 0, with one unpaired electron and 70% of the atoms' spin on one Cu and one N, it has 1 Cu at 1.90 Å and 2 Sc at 2.04 Å, where Se had 1 Cu at 2.42 Å, 2 Sc at 2.73 Å and 3 Sr at 3.21 to 3.33 Å (of which 3 Sr are now 3.63 to 3.67 Å away), and lies 0.7 Å off the site."]}, "run_times": {"this_property": ["Our DFT code, r²SCAN single point (12 atoms, 48 k-points): 14 s on 4 vCPUs (Intel Xeon).", "Our DFT code, HSE06 single point with band energies (12 atoms, 81 k-points, bands at 1 k-point): 94 s on 16 vCPUs (AMD EPYC).", "Our DFT code, r²SCAN single point with band energies (12 atoms, 96 k-points, bands at 4 k-points): 33 s on 4 vCPUs (Intel Xeon).", "Our DFT code, r²SCAN DFPT Γ-point phonons, permittivity and Born charges with their ground state (12 atoms, 96 k-points, further k-points of its own for the field's response): 53 s on 16 vCPUs (AMD EPYC).", "pydefect, finite-size charge corrections, 11 runs: 2 to 3 s each on 4 vCPUs (AMD EPYC), summing to 26 s.", "Its runs, timed or not, include those on the perfect crystal, and the semilocal search for the defect's structures."]}}